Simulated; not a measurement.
{"fragment": "CuH", "formula": "CuH", "face": "η₂-CuAl(001)", "about": "Part of a network of reactions for the thermal atomic layer deposition of CuAl on itself. The slab was cut from the crystal at rev-vdW-DF2's lattice (a = 12.064, b = 4.085, c = 6.914 Å), and is 11.3 Å thick, with its lowest 70% of atoms held and Al and Cu outermost. That cell is monoclinic, with β = 124.9°. In rev-vdW-DF2 it had the lowest surface energy of 43 endings of 6 low-index faces that aren't polar, each in its smallest cell, at chemical potentials midway between those of the film's equilibria with its two neighbouring solids. In rev-vdW-DF2's tests of this slab with Cl, CO and an adatom, a finer k-mesh than the energies' moved an energy of adsorption by up to 0.02 eV (1.6%), a wider cell (where the site was the same) by 0.01 eV (1.1%), and more held layers by 0.05 eV (3.6%), where the percentages are of those energies' mean size. The film is taken to be this form of the crystal, though it may grow in another, or be amorphous.", "method": "Plane-wave PAW DFT. rev-vdW-DF2 made the structures and vibrations, from starts that learned potentials proposed, and r²SCAN+rVV10, optB88-vdW and RPBE are single points on those structures. optB88-vdW is close kin to rev-vdW-DF2, so their agreement shows little, and RPBE has no dispersion, so it binds large fragments too weakly. A star marks what is adsorbed. Each fragment is alone in its cell on a clean face, where a film that grows is crowded and rough. Energies are electronic, with no zero-point energy unless they say so. The slab is Al60Cu55, with its lowest 80 atoms held, in a cell of 1.23 nm² by 27.5 Å, with a dipole correction. Its k-mesh is 2×2 shifted for structures and 3×3 shifted for energies, which are extrapolated from a Gaussian smearing of 0.2 eV. Each energy had a search for lower electronic states. rev-vdW-DF2's also tested for a magnet, and the other methods have spin only where it found one. Free molecules and solids were relaxed in rev-vdW-DF2 too, in cells and meshes of their own, and each method has one cutoff for them and the slab. Atoms count as bonded within 1.22 times the sum of their covalent radii plus 0.1 Å, and hollows of different stacking aren't told apart. Wavenumbers are with the slab held still, so by the reduced mass the stretch of a bond to one of its atoms is too low, by up to about half where that atom is much the lighter.", "search": "The learned potential PET-MAD relaxed 32 starts, which were made by docking it at random sites. It then tried 16 changes to the lowest. Another learned potential relaxed 48 more starts. DFT relaxed 2 of the proposed structures.", "known_errors": ["Against 9 binding energies of H, O and small molecules on Ru, Rh and Ir, derived from measurements, the mean absolute error was 0.33 eV (29% of the mean size) in rev-vdW-DF2, 0.49 (43%) in r²SCAN+rVV10, 0.33 (29%) in optB88-vdW and 0.29 (25%) in RPBE. In rev-vdW-DF2, all of them were too strong. RPBE's error is mostly that of NH₃ and two alkanes, which it binds too weakly or not at all. In rev-vdW-DF2, 7 differences between them of over 0.2 eV (0.61 on average) were 25% off, and 100% had the right sign. So rev-vdW-DF2 missed our pass mark (0.2 eV and 25%, with differences under 50% off and 85% right in sign). Trends between faces are barely tested. No measured case had a halogen, a precursor or a large ligand, or was on Mo or a compound.", "In all 26 whole reactions that were checked against tabulated enthalpies (of metal halides, carbonyls and RuO₄), all four methods put the way from the gaseous precursor to the film too far uphill, by a mean 1.6 to 1.9 eV a molecule (47% to 57% of the mean size). Their spread doesn't show this error, and how it's shared among the steps is unknown.", "A random 75 early fragments were searched again, about three times as hard and from another seed. In rev-vdW-DF2 that found a state over 0.1 eV lower (3% of a mean formation energy) in 6 of them, by at most 0.8 eV. The larger ones among them had had about 50 to 65 starts on PET-MAD, where later ones have 112."], "formation_energy_eV": {"reaction": "Cu(solid) + 0.5 H2(g) → CuH*", "rev-vdW-DF2": -0.18, "r²SCAN+rVV10": -0.1, "optB88-vdW": -0.22, "RPBE": -0.18, "range": "0.12 eV, 71% of their mean size (0.12 eV without RPBE)", "signs": "agree"}, "in_rev-vdW-DF2": {"bonded": "Cu to 3 Al and 2 Cu; H to 1 Al", "bonds_to_the_slab_Å": {"Cu1–Al(s)": [2.48, 2.48, 2.48], "Cu1–Cu(s)": [2.5, 2.5], "H2–Al(s)": [1.77]}, "own_bonds_Å": {"Cu1–H2": 1.63}, "bader_charge_e": -1.0, "bader_charges_e": {"Cu1": -0.43, "H2": -0.57}, "work_function_eV": {"clean": 4.09, "with_it": 4.28}, "d_band_centre_of_the_bonded_atoms_when_clean_eV": -3.59, "largest_move_of_a_slab_atom_Å": 0.41, "wavenumbers_cm-1": "126 129 163 447 1120 1382", "poses_and_their_eV_above_it_on_the_structures_mesh": [["Cu to 3 Al and 2 Cu; H to 1 Al", 0.0], ["Cu to 3 Al and 2 Cu; H to 1 Al", 0.22]], "structure_Å": "Cu1 0.00 0.00 1.17; H2 0.77 1.30 1.78; Cu(s) -0.05 -0.08 -1.33; Al(s) 1.16 1.96 0.19; Cu(s) -1.13 -1.92 0.02; Al(s) -2.21 0.36 0.11; Al(s) 1.38 -1.76 0.11"}, "run_times": ["a search for a fragment's poses with the learned potential PET-MAD (117 atoms): 226 s on 16 vCPUs (Intel Xeon).", "relaxations with a learned potential, and not DFT (117 atoms): 4 s on one shared H100.", "rev-vdW-DF2 relaxation of a slab, 3 runs (115 to 117 atoms): 109 to 275 s each on 16 vCPUs (AMD EPYC, Intel Xeon).", "rev-vdW-DF2 single point on a slab, with a search for lower electronic states, 3 runs (115 to 117 atoms): 61 to 696 s each on 16 vCPUs (AMD EPYC, Intel Xeon).", "r²SCAN+rVV10 single point on a slab, with a search for lower electronic states, 2 runs (115 to 117 atoms): 171 to 1,078 s each on 16 vCPUs (AMD EPYC, Intel Xeon).", "optB88-vdW single point on a slab, with a search for lower electronic states, 2 runs (115 to 117 atoms): 203 to 266 s each on 16 vCPUs (Intel Xeon).", "RPBE single point on a slab, with a search for lower electronic states, 2 runs (115 to 117 atoms): 43 to 73 s each on 16 vCPUs (AMD EPYC, Intel Xeon).", "rev-vdW-DF2 force constants of an adsorbate by finite differences in the DFT code (117 atoms): 823 s on 16 vCPUs (Intel Xeon)."]}